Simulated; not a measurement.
{"formula": "Ac2CoPuO8", "space_group": "P-1", "property": "magnetic ground state among collinear orders", "method": {"name": "r²SCAN+U (U = 2.3 eV on Co)", "program": "dft", "known_error": "On oxides and halides with a U in our tests, it told rightly whether a magnet has a net moment or is an antiferromagnet in 158 of 184, missed measured ordered moments by 0.3 μB on average, and gave an order to 10 of 11 that really have none."}, "notes": ["The moments are spins alone, and a site's is that within a sphere whose radius is about 0.4 of its atom's shortest bond.", "A label such as O1 counts that element's sites, in the structure's order.", "The values with spin–orbit coupling rest on a further run, with no atom moved and the spins started along c. All the others leave it out. A small change in an actinide's spin doesn't show that the coupling matters little.", "A partly filled 5f shell has several states in r²SCAN, and a calculation can end in one that is up to 0.1 eV per atom above the lowest, with another gap and another ranking of the magnetic orders.", "The moments on plutonium are the spins alone, without the orbital moment, which opposes the spin and is usually as large or larger. The real moments on plutonium, and their order, may be quite different, or they may vanish.", "r²SCAN puts the filled 5f levels of plutonium too high and the empty ones too low, so the real gap may be much wider than r²SCAN's, as it was by 1.5 to 2 eV in our tests of three dioxides."], "caution": "Some of these results are doubtful; see the notes after them.", "structure": {"cell": {"a": 4.614, "b": 5.312, "c": 7.719, "alpha": 78.79, "beta": 83.9, "gamma": 79.74}, "sites": [["Co", "1a", 0, 0, 0], ["Ac", "2i", 0.4434, 0.4172, 0.7717], ["Pu", "1b", 0, 0, 0.5], ["O", "2i", 0.0113, 0.1611, 0.7587], ["O", "2i", 0.1112, 0.2856, 0.3438], ["O", "2i", 0.3108, 0.7574, 0.9543], ["O", "2i", 0.3849, 0.7864, 0.4987]], "relaxed_in": "r²SCAN+U (U = 2.3 eV on Co)", "starting_structure": "a calculated one from the Alexandria database"}, "values": {"magnetic_order": "ferromagnetic", "kind_of_order_is_decided_in_this_method": false, "net_moment_μB_per_formula_unit": 3.0, "magnetisation_T": 0.19, "site_moments_μB": {"Co": 1.73, "Pu": 1.02, "O1": -0.05, "O2": -0.05, "O3": 0.03, "O4": -0.05}, "with_spin_orbit": {"sizes_of_spin_moments_μB": {"Co": 1.73, "Pu": 0.93}, "net_spin_moment_μB_per_formula_unit": 2.94}, "without_it_on_the_same_k_points": {"sizes_of_spin_moments_μB": {"Co": 1.73, "Pu": 1.02}, "net_spin_moment_μB_per_formula_unit": 3.0}, "list_of_orders": [{"order": "parallel spins", "energy_meV_per_magnetic_atom": 0}, {"order": "spins opposed in none of the Co–Pu pairs at 3.86 Å, none of the Co–Co pairs at 4.61 Å and all at 5.31 Å", "energy_meV_per_magnetic_atom": 0.0}, {"order": "spins opposed in none of the Co–Pu pairs at 3.86 Å, all of the Co–Co pairs at 4.61 Å and all at 5.31 Å", "energy_meV_per_magnetic_atom": 0.0}, {"order": "spins opposed in all of the Co–Pu pairs at 3.86 Å, none of the Co–Co pairs at 4.61 Å and all at 5.31 Å", "energy_meV_per_magnetic_atom": 4.5}, {"order": "Co opposed to Pu (spins opposed in all of the Co–Pu pairs at 3.86 Å, none of the Co–Co pairs at 4.61 Å and none at 5.31 Å)", "energy_meV_per_magnetic_atom": 5.0}]}, "ground_state": {"method": "r²SCAN+U", "program": "dft", "energy_above_hull_meV_per_atom": 96}, "notes_on_the_results": {"notes": ["By their coarse meshes of k-points, the list's energies can be several meV off.", "The magnetic order is undecided, since the lowest states are too close to rank with confidence. One of them has opposed spins and no net moment, and the values are for another.", "This is the lowest state found from 18 collinear starts. The list's distances and energies, per Co or Pu atom, are from rougher runs with fewer k-points, on the structure relaxed from parallel spins. With the full k-points, and relaxed only where that promised a gain, the best other state lies within 0.1 meV per Co or Pu atom of it. The gap depends on the order: in r²SCAN+U and on the same k-points, another state, with opposed spins and no net moment, has a gap that is 0.15 eV wider. In the rougher runs, an opposed order at +2.6 meV per Co or Pu atom has a gap in r²SCAN+U that is 0.25 eV wider than parallel spins'. The list leaves out further states, from +0.2 up.", "The electrons with a U may settle in several states, and this is the lowest that a search found in this cell. A run that starts from free atoms' orbitals, with high parallel spins, ends instead in another insulating state with moments of 2.7 μB. That lies 44 meV per atom above the lowest state that a search of the orbitals finds, with both on a starting guess that a learned potential had relaxed and DFT hadn't."]}}